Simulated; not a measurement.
{"material": "amorphous Al₀.₈Sr₀.₂O₁.₀₂N₀.₂₅ on InP", "family": "amorphous insulators on silicon, germanium and other cubic channels", "design": {"channel": "InP", "host": "Al", "guest": "Sr", "share": 0.2, "nitrogen": 0.2}, "what": "one periodic stack of amorphous Al₀.₈Sr₀.₂O₁.₀₂N₀.₂₅ and InP(001), with two interfaces", "formula": "Al60In48Sr15N22O84P40", "method": "A stack is periodic, with two abrupt interfaces on InP(001), and has no native oxide, interlayer, hydrogen or fixed charge. Both of the channel's faces end in In. The insulator has just enough extra anions to take the electrons of the faces' cut bonds. The insulator was melted and quenched between the faces by the learned potential PET-MAD, with every mass set to 25 u, under restraints that keep the channel whole, its back bonds free of anions, the anions apart and the film unpolarised. Then r²SCAN relaxed it for up to about eight steps at one k-point, with the channel's inner planes held, and lined up the two sides by the potentials at their atoms. The insulator's edges are medians over 6 cells of the glass alone, which PET-MAD quenched and r²SCAN relaxed. They are from PBE0 with 1/ε∞ of exact exchange, in one snapshot of PET-MAD's zero-point and 300 K vibrations. The channel's edges are HSE06's at r²SCAN's lattice, with the valence edge raised as spin–orbit coupling raises r²SCAN's. The code is our DFT code, but for the channel's lattice and spin–orbit shift and the glass's ε∞, which are VASP's.", "check_against_measurements": {"summary": "This method failed its check, against internal photoemission from one group on 12 channels and photoemission from seven groups on silicon. Between channels, a change in the insulator's conduction edge over the channel's valence edge was 0.68 eV off (root mean square), where 0.5 was allowed and predicting no change gives 0.70. A change of insulator was 0.69 eV off for electrons, against 0.64, and 0.87 for holes, against 0.92. Without silica, both were about twice as far off as predicting no change. Against internal photoemission, the conduction edges of insulators other than silica lay 0.5 eV too low on silicon, on average, and 0.5 eV too high on germanium. Barriers for holes were 0.7 eV too high on average, and Al₂O₃'s and HfO₂'s on silicon 0.9 to 2.3 eV too high. Nine of the alloy channels weren't compared, SiGe among them. The channel's gap, which the barrier for electrons subtracts, is unchecked, as are the density, the permittivity and the bonds.", "properties": {}}, "caveats": ["The potential feels no long-range field, and it sets where the ions near the interface end up, and so the interface's dipole. Melting eight pairs again in r²SCAN moved their mean barriers by up to 0.7 eV, and the standard errors leave that out.", "A stack has a gap if r²SCAN gives it over 0.3 eV at its one k-point. The others are averaged in, and the mean is unsound if they are the majority.", "By our own rule, a cell is partly crystallised if its cations' strongest Bragg peak is over half a perfect crystal's. Glassy ones have 0.15 to 0.4 of it, and some lie between.", "The hybrid's gaps of these glasses can miss those of real films by about 2 eV either way. Silica's is 9.9 eV against a measured 8.9 (Afanas'ev and Stesmans, 2000)."], "against_photoemission": "This very pair wasn't compared. In the check's Al₂O₃ on InP, the insulator's conduction edge over the channel's valence edge is within 0.1 eV of one group's measured value, and the barrier for holes is 1.08 eV above what follows from that group's gap of the insulator. Nitrogen moves the valence edge, and this design may miss by another amount.", "this_stack": {"electron_barrier_ev": 2.219, "hole_barrier_ev": 1.943, "r2scan_gap_at_one_k_point_ev": 1.699}, "mean_of_all_stacks": {"electron_barrier_ev": 2.385, "hole_barrier_ev": 1.777, "percent_with_a_gap": 80.0}, "partly_crystallised": false, "strongest_bragg_peak_of_the_cations": 0.146, "mean_atom_of_the_channel_faces": {"bonds_to_insulator_anions": 1.938, "bonds_to_insulator_cations": 0.438, "bonds_along_the_face": 0.0, "share_with_under_four_bonds": 0.0}, "largest_force_left_ev_angstrom": 0.048, "quench_ps": 13.8, "structure_from_learned_potential": {"lattice_angstrom": [[11.81, 0.0, 0.0], [0.0, 11.81, 0.0], [0.0, 0.0, 34.076]], "sites_fractional": [["In", 0.0307, 0.0256, 0.43], ["In", 0.2542, 0.2276, 0.4401], ["In", 0.0233, 0.4834, 0.4322], ["In", 0.2368, 0.7653, 0.4344], ["In", 0.4909, 0.982, 0.4305], ["In", 0.7896, 0.2716, 0.4426], ["In", 0.4528, 0.449, 0.4364], ["In", 0.8086, 0.7845, 0.43], ["P", 0.1418, 0.3583, 0.3907], ["P", 0.3827, 0.126, 0.3897], ["P", 0.1257, 0.8797, 0.3848], ["P", 0.368, 0.6215, 0.3969], ["P", 0.6271, 0.3682, 0.3964], ["P", 0.8809, 0.1339, 0.3921], ["P", 0.6382, 0.8705, 0.3921], ["P", 0.8949, 0.6214, 0.3906], ["In", 0.0026, 0.2528, 0.3461], ["In", 0.2566, 0.0052, 0.3458], ["In", 0.0026, 0.7506, 0.3447], ["In", 0.2514, 0.5014, 0.3476], ["In", 0.5073, 0.2525, 0.3476], ["In", 0.753, 0.0056, 0.3476], ["In", 0.4997, 0.7452, 0.3492], ["In", 0.7493, 0.5005, 0.3502], ["P", 0.125, 0.125, 0.3032], ["P", 0.375, 0.375, 0.3032], ["P", 0.125, 0.625, 0.3032], ["P", 0.375, 0.875, 0.3032], ["P", 0.625, 0.125, 0.3032], ["P", 0.875, 0.375, 0.3032], ["P", 0.625, 0.625, 0.3032], ["P", 0.875, 0.875, 0.3032], ["In", 0.0, 0.0, 0.2599], ["In", 0.25, 0.25, 0.2599], ["In", 0.0, 0.5, 0.2599], ["In", 0.25, 0.75, 0.2599], ["In", 0.5, 0.0, 0.2599], ["In", 0.75, 0.25, 0.2599], ["In", 0.5, 0.5, 0.2599], ["In", 0.75, 0.75, 0.2599], ["P", 0.125, 0.375, 0.2166], ["P", 0.375, 0.125, 0.2166], ["P", 0.125, 0.875, 0.2166], ["P", 0.375, 0.625, 0.2166], ["P", 0.625, 0.375, 0.2166], ["P", 0.875, 0.125, 0.2166], ["P", 0.625, 0.875, 0.2166], ["P", 0.875, 0.625, 0.2166], ["In", 0.0, 0.25, 0.1733], ["In", 0.25, 0.0, 0.1733], ["In", 0.0, 0.75, 0.1733], ["In", 0.25, 0.5, 0.1733], ["In", 0.5, 0.25, 0.1733], ["In", 0.75, 0.0, 0.1733], ["In", 0.5, 0.75, 0.1733], ["In", 0.75, 0.5, 0.1733], ["P", 0.125, 0.125, 0.13], ["P", 0.375, 0.375, 0.13], ["P", 0.125, 0.625, 0.13], ["P", 0.375, 0.875, 0.13], ["P", 0.625, 0.125, 0.13], ["P", 0.875, 0.375, 0.13], ["P", 0.625, 0.625, 0.13], ["P", 0.875, 0.875, 0.13], ["In", 0.9971, 0.0001, 0.084], ["In", 0.2512, 0.2504, 0.0849], ["In", 0.008, 0.4957, 0.0883], ["In", 0.2396, 0.7588, 0.086], ["In", 0.4927, 0.0141, 0.0855], ["In", 0.7478, 0.2511, 0.088], ["In", 0.4996, 0.5048, 0.0882], ["In", 0.7407, 0.7609, 0.087], ["P", 0.1319, 0.3812, 0.0405], ["P", 0.3719, 0.1368, 0.0371], ["P", 0.1203, 0.8784, 0.0372], ["P", 0.3843, 0.6414, 0.0451], ["P", 0.6258, 0.3837, 0.0455], ["P", 0.8725, 0.136, 0.0434], ["P", 0.6315, 0.8987, 0.0422], ["P", 0.8861, 0.6374, 0.0499], ["In", 0.0022, 0.2531, 0.9983], ["In", 0.2291, 0.0193, 0.9881], ["In", 0.0175, 0.7228, 0.9969], ["In", 0.2702, 0.5115, 0.0025], ["In", 0.5047, 0.2701, 0.9963], ["In", 0.7316, 0.0525, 0.9936], ["In", 0.451, 0.8236, 0.0132], ["In", 0.797, 0.4778, 0.0164], ["O", 0.028, 0.1852, 0.6791], ["O", 0.3867, 0.3608, 0.626], ["Al", 0.1066, 0.1147, 0.6441], ["O", 0.2901, 0.6663, 0.8411], ["Al", 0.8229, 0.6925, 0.9095], ["Al", 0.7414, 0.327, 0.8012], ["O", 0.2358, 0.5893, 0.7205], ["O", 0.8466, 0.6962, 0.6686], ["Al", 0.6842, 0.0276, 0.5048], ["Sr", 0.7699, 0.0021, 0.8148], ["Al", 0.5872, 0.3801, 0.7149], ["N", 0.466, 0.1537, 0.5957], ["N", 0.6829, 0.7606, 0.9139], ["Al", 0.3369, 0.4274, 0.5236], ["O", 0.6348, 0.315, 0.7604], ["O", 0.1832, 0.0218, 0.676], ["O", 0.3561, 0.0667, 0.7417], ["Al", 0.139, 0.6791, 0.8387], ["Al", 0.9241, 0.8406, 0.7492], ["Al", 0.1564, 0.5829, 0.9249], ["Al", 0.5865, 0.0609, 0.5912], ["Al", 0.3068, 0.9427, 0.7671], ["N", 0.3487, 0.3478, 0.4749], ["O", 0.9454, 0.1453, 0.9033], ["O", 0.9485, 0.9392, 0.7869], ["Al", 0.6539, 0.8272, 0.7753], ["Al", 0.1088, 0.8862, 0.6984], ["O", 0.2475, 0.8819, 0.7234], ["Al", 0.7205, 0.617, 0.6716], ["O", 0.009, 0.9951, 0.5305], ["O", 0.6615, 0.8292, 0.8278], ["O", 0.5596, 0.0509, 0.4802], ["O", 0.4645, 0.091, 0.9243], ["N", 0.0925, 0.1252, 0.9667], ["Sr", 0.1512, 0.1614, 0.5397], ["Al", 0.6953, 0.4081, 0.6491], ["Sr", 0.1198, 0.2676, 0.9034], ["Al", 0.3831, 0.5867, 0.871], ["Al", 0.3761, 0.4599, 0.6646], ["O", 0.3217, 0.7981, 0.5548], ["O", 0.3204, 0.0242, 0.5269], ["Al", 0.1299, 0.5092, 0.6878], ["Al", 0.3293, 0.0021, 0.6939], ["Al", 0.4098, 0.6865, 0.5434], ["O", 0.2567, 0.3878, 0.7642], ["N", 0.2558, 0.2897, 0.8369], ["Al", 0.6136, 0.3729, 0.8824], ["O", 0.3202, 0.2841, 0.9209], ["N", 0.0384, 0.7486, 0.7281], ["Al", 0.18, 0.394, 0.8079], ["Al", 0.9677, 0.2073, 0.8024], ["O", 0.6125, 0.7223, 0.6653], ["Al", 0.4769, 0.2476, 0.6393], ["Al", 0.9926, 0.7023, 0.6758], ["O", 0.2949, 0.088, 0.87], ["Sr", 0.2358, 0.241, 0.7157], ["Al", 0.7528, 0.5818, 0.5826], ["O", 0.2228, 0.4196, 0.6624], ["O", 0.7323, 0.7394, 0.5777], ["O", 0.7892, 0.1306, 0.489], ["O", 0.4761, 0.4092, 0.5414], ["O", 0.0954, 0.6798, 0.8914], ["Sr", 0.5629, 0.0838, 0.7167], ["Al", 0.5907, 0.7867, 0.8703], ["O", 0.0669, 0.8169, 0.6541], ["Al", 0.9245, 0.5043, 0.9326], ["Al", 0.3896, 0.1833, 0.8925], ["N", 0.0294, 0.4922, 0.7281], ["O", 0.964, 0.1801, 0.7525], ["O", 0.0934, 0.5767, 0.4797], ["Al", 0.435, 0.7002, 0.8023], ["N", 0.8908, 0.5063, 0.5811], ["O", 0.897, 0.21, 0.5629], ["Al", 0.6116, 0.1294, 0.9163], ["O", 0.6925, 0.3238, 0.5169], ["O", 0.531, 0.7333, 0.5136], ["O", 0.4089, 0.5585, 0.7853], ["O", 0.8825, 0.8248, 0.8926], ["Al", 0.6042, 0.4387, 0.5206], ["Al", 0.8221, 0.8392, 0.5539], ["O", 0.3792, 0.1474, 0.6685], ["O", 0.2931, 0.9745, 0.6048], ["O", 0.1511, 0.6227, 0.9757], ["O", 0.4142, 0.5959, 0.6508], ["O", 0.2135, 0.0118, 0.7994], ["Al", 0.5406, 0.6363, 0.6285], ["O", 0.7568, 0.6891, 0.4761], ["N", 0.8685, 0.3879, 0.9687], ["O", 0.04, 0.3408, 0.804], ["O", 0.6692, 0.1105, 0.5504], ["O", 0.7267, 0.0562, 0.8874], ["O", 0.5273, 0.9282, 0.5727], ["N", 0.0997, 0.5631, 0.8028], ["O", 0.8466, 0.9455, 0.5885], ["Al", 0.9906, 0.0372, 0.9368], ["Al", 0.0321, 0.8222, 0.8877], ["O", 0.6495, 0.4039, 0.8328], ["Al", 0.3391, 0.4975, 0.7453], ["Al", 0.0369, 0.5396, 0.5973], ["Sr", 0.886, 0.3483, 0.7084], ["O", 0.0776, 0.9245, 0.9209], ["Al", 0.2514, 0.957, 0.4862], ["N", 0.6041, 0.283, 0.6684], ["Al", 0.9352, 0.053, 0.5713], ["Al", 0.9388, 0.1011, 0.7106], ["O", 0.2131, 0.1986, 0.619], ["O", 0.5, 0.673, 0.852], ["O", 0.938, 0.7758, 0.5325], ["Al", 0.9136, 0.352, 0.5968], ["Sr", 0.5557, 0.6045, 0.9435], ["O", 0.4531, 0.9309, 0.6839], ["Al", 0.1059, 0.6219, 0.7503], ["O", 0.6323, 0.4283, 0.9327], ["O", 0.7449, 0.2866, 0.8972], ["Al", 0.4818, 0.9476, 0.9356], ["O", 0.2506, 0.352, 0.5572], ["N", 0.3078, 0.5575, 0.9174], ["O", 0.047, 0.0573, 0.6033], ["O", 0.0648, 0.4628, 0.9221], ["O", 0.6492, 0.966, 0.7604], ["Al", 0.216, 0.1416, 0.8303], ["O", 0.6724, 0.0657, 0.6326], ["O", 0.0615, 0.1142, 0.8299], ["N", 0.1609, 0.8134, 0.4935], ["N", 0.8133, 0.3127, 0.6349], ["O", 0.8972, 0.3965, 0.4637], ["Al", 0.9854, 0.4641, 0.7805], ["N", 0.1655, 0.0842, 0.4671], ["N", 0.4351, 0.4207, 0.7126], ["O", 0.4685, 0.4558, 0.8813], ["O", 0.8345, 0.5509, 0.895], ["Sr", 0.4697, 0.1992, 0.5222], ["Al", 0.7553, 0.9123, 0.919], ["Al", 0.7337, 0.1886, 0.6534], ["Al", 0.3366, 0.1065, 0.6194], ["O", 0.9295, 0.8927, 0.4575], ["O", 0.5334, 0.2364, 0.88], ["O", 0.4843, 0.8717, 0.8918], ["O", 0.0584, 0.5852, 0.6493], ["Al", 0.8238, 0.1774, 0.8766], ["O", 0.4157, 0.4232, 0.9751], ["Al", 0.3739, 0.9328, 0.5645], ["Sr", 0.9014, 0.567, 0.5088], ["Al", 0.3749, 0.4187, 0.9237], ["O", 0.63, 0.9726, 0.9465], ["N", 0.7029, 0.4846, 0.7005], ["Al", 0.1696, 0.6528, 0.5161], ["Sr", 0.4553, 0.3504, 0.8091], ["N", 0.3684, 0.9088, 0.9698], ["O", 0.3141, 0.5845, 0.5225], ["O", 0.0682, 0.3863, 0.6036], ["O", 0.509, 0.6975, 0.5832], ["Sr", 0.1279, 0.8439, 0.5883], ["Sr", 0.2979, 0.8842, 0.8646], ["Al", 0.227, 0.3489, 0.6097], ["Sr", 0.4325, 0.7458, 0.7046], ["N", 0.6657, 0.5412, 0.6237], ["Sr", 0.7689, 0.8916, 0.6557], ["O", 0.5696, 0.5167, 0.4767], ["O", 0.6868, 0.5563, 0.536], ["Sr", 0.6998, 0.5752, 0.7741], ["Al", 0.0716, 0.9625, 0.8132], ["O", 0.9646, 0.9521, 0.7098], ["O", 0.7072, 0.891, 0.5247], ["O", 0.3522, 0.8951, 0.4539], ["O", 0.799, 0.1243, 0.6942], ["Al", 0.772, 0.2115, 0.5328], ["Al", 0.633, 0.6402, 0.4941], ["Al", 0.6007, 0.8021, 0.5557], ["N", 0.0991, 0.8322, 0.839], ["O", 0.552, 0.7212, 0.7669], ["Al", 0.0101, 0.8684, 0.5007], ["O", 0.8548, 0.977, 0.9539], ["O", 0.913, 0.6524, 0.953], ["N", 0.6522, 0.2022, 0.9652], ["N", 0.8252, 0.2094, 0.8236], ["O", 0.7897, 0.7755, 0.7574], ["Al", 0.7356, 0.3269, 0.9469], ["O", 0.3727, 0.8361, 0.7939], ["O", 0.841, 0.4289, 0.7808], ["O", 0.1107, 0.6281, 0.564]]}, "structure_after_r2scan": {"lattice_angstrom": [[11.81, 0.0, 0.0], [0.0, 11.81, 0.0], [0.0, 0.0, 34.076]], "sites_fractional": [["In", 0.0214, 0.0199, 0.4295], ["In", 0.2446, 0.2204, 0.4395], ["In", 0.0162, 0.478, 0.431], ["In", 0.2284, 0.7588, 0.4341], ["In", 0.481, 0.9752, 0.4298], ["In", 0.7775, 0.2668, 0.4435], ["In", 0.4421, 0.4408, 0.4357], ["In", 0.7999, 0.777, 0.4294], ["P", 0.1378, 0.355, 0.3899], ["P", 0.3781, 0.1228, 0.3894], ["P", 0.1208, 0.8764, 0.3845], ["P", 0.3635, 0.6183, 0.3972], ["P", 0.6207, 0.3647, 0.3964], ["P", 0.874, 0.1327, 0.3923], ["P", 0.6328, 0.8679, 0.3918], ["P", 0.8901, 0.6173, 0.3898], ["In", 0.9984, 0.2492, 0.3462], ["In", 0.2527, 0.0015, 0.3458], ["In", 0.9989, 0.747, 0.3445], ["In", 0.2486, 0.4991, 0.3476], ["In", 0.5041, 0.2488, 0.3474], ["In", 0.7501, 0.0029, 0.3479], ["In", 0.4966, 0.7422, 0.3494], ["In", 0.745, 0.4966, 0.3503], ["P", 0.125, 0.125, 0.3032], ["P", 0.375, 0.375, 0.3032], ["P", 0.125, 0.625, 0.3032], ["P", 0.375, 0.875, 0.3032], ["P", 0.625, 0.125, 0.3032], ["P", 0.875, 0.375, 0.3032], ["P", 0.625, 0.625, 0.3032], ["P", 0.875, 0.875, 0.3032], ["In", 0.0, 0.0, 0.2599], ["In", 0.25, 0.25, 0.2599], ["In", 0.0, 0.5, 0.2599], ["In", 0.25, 0.75, 0.2599], ["In", 0.5, 0.0, 0.2599], ["In", 0.75, 0.25, 0.2599], ["In", 0.5, 0.5, 0.2599], ["In", 0.75, 0.75, 0.2599], ["P", 0.125, 0.375, 0.2166], ["P", 0.375, 0.125, 0.2166], ["P", 0.125, 0.875, 0.2166], ["P", 0.375, 0.625, 0.2166], ["P", 0.625, 0.375, 0.2166], ["P", 0.875, 0.125, 0.2166], ["P", 0.625, 0.875, 0.2166], ["P", 0.875, 0.625, 0.2166], ["In", 0.0, 0.25, 0.1733], ["In", 0.25, 0.0, 0.1733], ["In", 0.0, 0.75, 0.1733], ["In", 0.25, 0.5, 0.1733], ["In", 0.5, 0.25, 0.1733], ["In", 0.75, 0.0, 0.1733], ["In", 0.5, 0.75, 0.1733], ["In", 0.75, 0.5, 0.1733], ["P", 0.125, 0.125, 0.13], ["P", 0.375, 0.375, 0.13], ["P", 0.125, 0.625, 0.13], ["P", 0.375, 0.875, 0.13], ["P", 0.625, 0.125, 0.13], ["P", 0.875, 0.375, 0.13], ["P", 0.625, 0.625, 0.13], ["P", 0.875, 0.875, 0.13], ["In", 0.9959, 0.9999, 0.0834], ["In", 0.2498, 0.25, 0.0843], ["In", 0.0082, 0.4946, 0.0875], ["In", 0.2389, 0.7575, 0.085], ["In", 0.4911, 0.0132, 0.0859], ["In", 0.7475, 0.2508, 0.0873], ["In", 0.4983, 0.5054, 0.0876], ["In", 0.7406, 0.7592, 0.0875], ["P", 0.1271, 0.3767, 0.0387], ["P", 0.3632, 0.1268, 0.0368], ["P", 0.113, 0.8718, 0.0363], ["P", 0.3817, 0.6379, 0.0427], ["P", 0.6202, 0.3796, 0.0443], ["P", 0.8637, 0.1282, 0.042], ["P", 0.6258, 0.8935, 0.0432], ["P", 0.8786, 0.6299, 0.0491], ["In", 0.9945, 0.2439, 0.9975], ["In", 0.2182, 0.0079, 0.9858], ["In", 0.0051, 0.7146, 0.9956], ["In", 0.2651, 0.5083, 0.9999], ["In", 0.4964, 0.2584, 0.9971], ["In", 0.7172, 0.0403, 0.992], ["In", 0.4445, 0.8262, 0.0122], ["In", 0.7933, 0.4696, 0.014], ["O", 0.0133, 0.1711, 0.6778], ["O", 0.3722, 0.3469, 0.6254], ["Al", 0.0923, 0.1014, 0.6428], ["O", 0.2704, 0.6481, 0.8431], ["Al", 0.8112, 0.6731, 0.908], ["Al", 0.7279, 0.3128, 0.8005], ["O", 0.22, 0.5747, 0.7195], ["O", 0.8312, 0.6809, 0.6658], ["Al", 0.6707, 0.0181, 0.5041], ["Sr", 0.754, 0.9836, 0.8146], ["Al", 0.5727, 0.367, 0.7137], ["N", 0.4516, 0.1413, 0.5952], ["N", 0.6706, 0.7378, 0.9123], ["Al", 0.3269, 0.4181, 0.5232], ["O", 0.6201, 0.3029, 0.7598], ["O", 0.1677, 0.0078, 0.6748], ["O", 0.3389, 0.0501, 0.741], ["Al", 0.1209, 0.6628, 0.8389], ["Al", 0.909, 0.827, 0.7476], ["Al", 0.145, 0.5706, 0.9253], ["Al", 0.573, 0.0501, 0.5905], ["Al", 0.2909, 0.9252, 0.766], ["N", 0.3388, 0.3401, 0.4743], ["O", 0.9318, 0.1302, 0.9027], ["O", 0.9346, 0.9235, 0.7859], ["Al", 0.6379, 0.8112, 0.774], ["Al", 0.0924, 0.8713, 0.6972], ["O", 0.2304, 0.8664, 0.7222], ["Al", 0.7047, 0.6023, 0.6698], ["O", 0.9963, 0.9853, 0.5287], ["O", 0.648, 0.8092, 0.8263], ["O", 0.5465, 0.044, 0.4797], ["O", 0.4664, 0.0781, 0.9195], ["N", 0.0808, 0.1144, 0.9654], ["Sr", 0.1326, 0.1567, 0.5382], ["Al", 0.6805, 0.3941, 0.6478], ["Sr", 0.1092, 0.2523, 0.9027], ["Al", 0.3685, 0.5745, 0.8718], ["Al", 0.3609, 0.4471, 0.6635], ["O", 0.3103, 0.7878, 0.5527], ["O", 0.3073, 0.0152, 0.5271], ["Al", 0.1152, 0.495, 0.6868], ["Al", 0.3132, 0.9875, 0.6929], ["Al", 0.3988, 0.6767, 0.5418], ["O", 0.2415, 0.3716, 0.7627], ["N", 0.2434, 0.272, 0.8357], ["Al", 0.5965, 0.3667, 0.8805], ["O", 0.3115, 0.2685, 0.9203], ["N", 0.0219, 0.7337, 0.7264], ["Al", 0.1669, 0.3758, 0.8068], ["Al", 0.9547, 0.1911, 0.8017], ["O", 0.5968, 0.7077, 0.6637], ["Al", 0.4618, 0.2339, 0.6391], ["Al", 0.9768, 0.6887, 0.6742], ["O", 0.2821, 0.0714, 0.8699], ["Sr", 0.2127, 0.2222, 0.716], ["Al", 0.7402, 0.5706, 0.5819], ["O", 0.2077, 0.4054, 0.6614], ["O", 0.7202, 0.7291, 0.5765], ["O", 0.7768, 0.1194, 0.4882], ["O", 0.4668, 0.3985, 0.5405], ["O", 0.0793, 0.6642, 0.892], ["Sr", 0.547, 0.0675, 0.7157], ["Al", 0.5788, 0.7675, 0.8693], ["O", 0.0507, 0.8038, 0.6527], ["Al", 0.9164, 0.4889, 0.9314], ["Al", 0.3786, 0.1683, 0.8908], ["N", 0.0152, 0.4766, 0.7272], ["O", 0.9557, 0.1647, 0.7517], ["O", 0.0833, 0.5691, 0.479], ["Al", 0.4233, 0.683, 0.8007], ["N", 0.8781, 0.495, 0.5803], ["O", 0.8851, 0.198, 0.5614], ["Al", 0.6047, 0.1371, 0.9108], ["O", 0.6854, 0.3151, 0.5134], ["O", 0.5201, 0.723, 0.512], ["O", 0.39, 0.5432, 0.7849], ["O", 0.8692, 0.809, 0.8934], ["Al", 0.5944, 0.4286, 0.5195], ["Al", 0.8093, 0.8282, 0.5519], ["O", 0.3629, 0.1336, 0.6679], ["O", 0.2816, 0.9597, 0.6047], ["O", 0.1385, 0.6159, 0.9752], ["O", 0.3974, 0.5823, 0.6481], ["O", 0.2002, 0.9934, 0.7994], ["Al", 0.5251, 0.6227, 0.6268], ["O", 0.7463, 0.6768, 0.4738], ["N", 0.8579, 0.3733, 0.9665], ["O", 0.0263, 0.3251, 0.8035], ["O", 0.6549, 0.1019, 0.5495], ["O", 0.7113, 0.0392, 0.8875], ["O", 0.5154, 0.9173, 0.5713], ["N", 0.0828, 0.5493, 0.8017], ["O", 0.8334, 0.9344, 0.5864], ["Al", 0.9771, 0.0237, 0.9371], ["Al", 0.0192, 0.808, 0.8885], ["O", 0.6389, 0.3934, 0.8319], ["Al", 0.3228, 0.4828, 0.7444], ["Al", 0.0247, 0.5279, 0.5964], ["Sr", 0.8699, 0.3344, 0.7078], ["O", 0.0636, 0.9083, 0.9227], ["Al", 0.2405, 0.9497, 0.4859], ["N", 0.5896, 0.2692, 0.6676], ["Al", 0.9226, 0.0414, 0.5698], ["Al", 0.9248, 0.0875, 0.7098], ["O", 0.1984, 0.1851, 0.6174], ["O", 0.4828, 0.6589, 0.8505], ["O", 0.9251, 0.7653, 0.5303], ["Al", 0.9004, 0.3415, 0.5963], ["Sr", 0.5434, 0.5928, 0.947], ["O", 0.4369, 0.9159, 0.6832], ["Al", 0.0894, 0.6076, 0.7493], ["O", 0.6245, 0.4192, 0.9299], ["O", 0.7197, 0.2593, 0.897], ["Al", 0.4778, 0.9362, 0.9333], ["O", 0.2404, 0.3414, 0.5563], ["N", 0.2972, 0.5441, 0.9196], ["O", 0.0338, 0.0444, 0.6018], ["O", 0.0579, 0.4477, 0.923], ["O", 0.6293, 0.9513, 0.7609], ["Al", 0.2027, 0.1238, 0.83], ["O", 0.6593, 0.0525, 0.6318], ["O", 0.0478, 0.0976, 0.8292], ["N", 0.1501, 0.805, 0.4923], ["N", 0.798, 0.2991, 0.6333], ["O", 0.8923, 0.3876, 0.4623], ["Al", 0.9723, 0.4486, 0.7798], ["N", 0.1564, 0.0777, 0.4665], ["N", 0.4222, 0.412, 0.7114], ["O", 0.4537, 0.4447, 0.8805], ["O", 0.8335, 0.5342, 0.8919], ["Sr", 0.4527, 0.1881, 0.5219], ["Al", 0.7415, 0.8916, 0.9202], ["Al", 0.7193, 0.1757, 0.6529], ["Al", 0.322, 0.0932, 0.6187], ["O", 0.9216, 0.8843, 0.4558], ["O", 0.5159, 0.2307, 0.8756], ["O", 0.4753, 0.8574, 0.89], ["O", 0.0448, 0.5719, 0.6484], ["Al", 0.8112, 0.1586, 0.8756], ["O", 0.41, 0.4099, 0.9742], ["Al", 0.3618, 0.9217, 0.5639], ["Sr", 0.8904, 0.5558, 0.508], ["Al", 0.3647, 0.4041, 0.9237], ["O", 0.6203, 0.9381, 0.9505], ["N", 0.6888, 0.4704, 0.699], ["Al", 0.1587, 0.6446, 0.5156], ["Sr", 0.4425, 0.3378, 0.8077], ["N", 0.3603, 0.9029, 0.9672], ["O", 0.3029, 0.5745, 0.5215], ["O", 0.0555, 0.3738, 0.6018], ["O", 0.4968, 0.6862, 0.5816], ["Sr", 0.1159, 0.8339, 0.5879], ["Sr", 0.2882, 0.8655, 0.8631], ["Al", 0.2143, 0.3357, 0.6089], ["Sr", 0.4155, 0.7297, 0.7031], ["N", 0.65, 0.5267, 0.6219], ["Sr", 0.7518, 0.8742, 0.6528], ["O", 0.5587, 0.5066, 0.476], ["O", 0.6767, 0.5465, 0.5347], ["Sr", 0.6908, 0.5611, 0.7711], ["Al", 0.057, 0.9457, 0.8128], ["O", 0.9495, 0.9385, 0.7086], ["O", 0.6942, 0.8803, 0.5229], ["O", 0.3415, 0.8903, 0.4531], ["O", 0.7852, 0.1143, 0.6941], ["Al", 0.7591, 0.2008, 0.5318], ["Al", 0.6228, 0.6301, 0.4927], ["Al", 0.5885, 0.7912, 0.5545], ["N", 0.084, 0.8171, 0.8396], ["O", 0.5382, 0.7035, 0.765], ["Al", 0.9993, 0.8586, 0.4994], ["O", 0.8425, 0.9632, 0.9536], ["O", 0.897, 0.6341, 0.9531], ["N", 0.6383, 0.1897, 0.9642], ["N", 0.8115, 0.1937, 0.8229], ["O", 0.7735, 0.764, 0.7547], ["Al", 0.7224, 0.3145, 0.9462], ["O", 0.3567, 0.8163, 0.7919], ["O", 0.8281, 0.4117, 0.7795], ["O", 0.0986, 0.6178, 0.5633]]}, "definitions": "The barrier for holes is the channel's valence edge less the insulator's, and that for electrons is the insulator's conduction edge less the channel's. By our own rule, the glass's valence edge passes over one filled level for every 20 anions, which in oxides usually puts it 0.2 to 0.7 eV under the highest, and with nitrogen can put it further. Its conduction edge passes over up to as many empty levels that are spread over fewer than ten atoms.", "run_times": ["r²SCAN and HSE06 on the channel's crystal in our DFT code (8 atoms): 28 s on 16 vCPUs (AMD EPYC).", "melt, quench and vibrations of the glass with PET-MAD, 6 runs (125 atoms): 2,870 to 3,798 s each on 4 vCPUs (AMD EPYC).", "r²SCAN relaxation of the glass in our DFT code, 6 runs (125 atoms): 158 to 760 s each on 16 vCPUs (AMD EPYC, Intel Xeon).", "levels of the glass in our DFT code, once with HSE06 and twice with dielectric-dependent PBE0, 6 runs (125 atoms): 199 to 516 s each on 16 vCPUs (AMD EPYC, Intel Xeon).", "melt and quench of the insulator on the channel with PET-MAD, 10 runs (269 atoms): 1,172 to 1,693 s each on 16 vCPUs (AMD EPYC, Intel Xeon).", "r²SCAN relaxation of the stack in our DFT code, 10 runs (269 atoms): 198 to 366 s each on 16 vCPUs (AMD EPYC, Intel Xeon)."]}